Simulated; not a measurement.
{"formula": "LaInS3", "space_group": "Pnma", "property": "point defect", "of": {"defect": "N on S's site", "site": ["S", "4c", 0.4756, 0.25, 0.1151]}, "method": {"name": "HSE06 supercell at one k-point, with the atoms held where r²SCAN left them after a search in PBEsol, and corrected for its size", "program": "VASP 6.6.1, with our DFT code for the band gap and the permittivities, and pydefect 0.10.1 for the correction"}, "notes": ["Only the nearest neighbours are listed, so longer bonds may be left out.", "The remaining notes are on the crystal's structure and ground state.", "The gap in r²SCAN is typically 20 to 30% too narrow, by our tests."], "caution": "Some of these results are doubtful; see the notes after them.", "structure": {"cell": {"a": 8.061, "b": 4.034, "c": 13.656}, "sites": [["La", "4c", 0.0942, 0.25, 0.1692], ["In", "4c", 0.3387, 0.25, 0.9414], ["S", "4c", 0.1824, 0.25, 0.783], ["S", "4c", 0.3491, 0.25, 0.5118], ["S", "4c", 0.4756, 0.25, 0.1151]], "relaxed_in": "r²SCAN", "starting_structure": "a calculated one from the Open Quantum Materials Database"}, "values": {"host_band_gap_eV": 1.79, "stable_charges": [1, -1], "transition_levels": [{"charges": "+1/-1", "above_valence_band_eV": 0.9, "below_conduction_band_eV": 0.89}]}, "ground_state": {"method": "r²SCAN", "program": "our DFT code", "energy_above_hull_meV_per_atom": 20, "magnetic_order": "none"}, "notes_on_the_results": {"notes": ["Charges from +1 to −1 were calculated, in a supercell of 80 atoms whose images lie 11.4 Å apart. There, at one mean-value k-point, away from Γ, VASP relaxed eleven defect structures with PBEsol, and then, with r²SCAN, the best at each charge that the defect held. A relaxation stops, often at its first step in the second functional, once it is predicted to gain under 4 meV more in the first or 8 meV in the second, and that gain is counted. One that runs out of steps may have up to 50 meV left. The size correction (after Kumagai and Oba) uses a static permittivity of 24 to 25 by axis. Of three sites it is on the one that is lowest at a charge of −1, by 0.40 and 0.58 eV in PBEsol. Its other charges were started only there, and on another site its levels may differ.", "VASP then ran HSE06 on four of the defect's structures and on the perfect cell, with the atoms held. Those are the states that were stable in r²SCAN or might become so, and the hybrid hasn't tested any other charge. The valence-band top is the perfect cell's highest level, moved by r²SCAN's step from its k-point to the true top, and the gap of 1.8 eV is HSE06's by our DFT code.", "As the Fermi level rises through the gap, the defect's charge goes from +1 to −1. (+1/−1) lies 0.90 eV above the valence-band top and 0.89 eV below the conduction-band bottom. It takes more than one electron at once (negative U), and there the charge 0 lies 0.40 eV higher.", "Counting from the valence-band top, the study from r²SCAN's energies, in the same gap, has (+1/−1) at 0.82 eV.", "At a charge of −1, it has 3 In at 2.22 Å and 1 La at 2.51 Å, where S had 3 In at 2.62 Å and 2 La at 3.10 to 3.16 Å (of which 1 La is now 3.58 Å away), and lies 0.4 Å off the site. At a charge of +1, it has 3 In at 2.17 to 2.23 Å and 1 La at 2.53 Å, where S had 3 In at 2.62 Å and 2 La at 3.10 to 3.16 Å (of which 1 La is now 3.80 Å away), and lies 0.6 Å off the site, and one In atom has moved 0.7 Å towards the defect's site, and two S have formed a bond of 2.06 Å.", "Much of the conduction-band bottom lies on La, whose 4f levels r²SCAN misplaces, so the defect's levels are less sure than usual."], "on_the_method": {"known_error": "Only two deep acceptors' levels were checked, which were 0.06 and 0.13 eV deeper than measured."}}, "run_times": {"this_property": ["Our DFT code, r²SCAN single point (20 atoms, 24 k-points): 8 s on 4 vCPUs (AMD EPYC 9R45).", "Our DFT code, HSE06 single point with band energies (20 atoms, 32 k-points, bands at 2 k-points): 3.7 min on 32 vCPUs (Intel Xeon).", "Our DFT code, r²SCAN single point with band energies (20 atoms, 48 k-points, bands at 4 k-points): 32 s on 4 vCPUs (Intel Xeon Platinum 8488C).", "Our DFT code, r²SCAN DFPT Γ-point phonons, permittivity and Born charges with their ground state (20 atoms, 36 k-points, further k-points of its own for the field's response): 98 s on 16 vCPUs (AMD EPYC).", "pydefect, finite-size charge corrections, 19 runs: 2 to 5 s each on 4 vCPUs, summing to 46 s.", "Its runs, timed or not, include those on the perfect crystal, and the semilocal search for the defect's structures."]}}